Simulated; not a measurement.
{"material": "amorphous Zn₇₂Al₂₈ oxide", "nominal_atomic_percent": {"Al": 13.08, "O": 53.27, "Zn": 33.64}, "how_its_cells_were_made": "The learned potential PET-MAD-S 1.6 cooled 6 melts of about 100 atoms (starting temperature 3000 to 3400 K) at 67 to 74 K/ps, with its pressure corrected to DFT's, to 45% of their starting temperature, and then to 300 K in a few ps. VASP, in r²SCAN+rVV10 without spin, then relaxed each glass's atoms and volume at 0 K. Springs kept the hot anions from pairing. So fast a quench leaves more disorder than a real glass has, and the composition may really crystallise or unmix.", "cell": "Number 4 of 6. One cell's values scatter about the glass's.", "atoms_in_the_cell": {"Al": 12, "O": 51, "Zn": 33}, "structure": {"method": "A learned potential's quench, last relaxed in r²SCAN+rVV10 by our DFT code.", "cubic_cell_side_angstrom": 10.613, "positions_angstrom": {"Al": [[1.34, 8.45, 7.15], [6.89, 3.42, 8.28], [9.78, 3.39, 8.19], [8.05, 4.78, 5.89], [4.85, 2.42, 6.04], [3.66, 9.56, 2.42], [9.95, 7.36, 4.88], [8.7, 3.71, 2.7], [8.68, 0.55, 3.26], [4.37, 7.76, 6.33], [2.42, 1.46, 1.12], [1.81, 2.57, 6.75]], "O": [[7.85, 3.96, 4.25], [3.52, 2.72, 7.15], [0.67, 7.12, 3.73], [0.2, 8.93, 1.57], [9.1, 10.1, 9.87], [3.08, 10.4, 0.96], [1.69, 3.94, 5.63], [5.09, 7.3, 7.87], [7.45, 0.72, 4.49], [2.7, 7.63, 9.96], [3.51, 6.46, 5.5], [1.09, 6.77, 7.58], [4.43, 0.78, 5.52], [5.1, 10.47, 2.83], [2.94, 5.1, 8.63], [5.55, 8.52, 5.29], [5.1, 5.65, 0.26], [5.86, 6.2, 2.91], [8.29, 10.11, 1.88], [9.29, 3.36, 6.43], [4.68, 3.28, 4.5], [3.32, 0.42, 8.83], [8.58, 7.83, 3.9], [10.13, 4.94, 9.0], [0.58, 6.15, 0.6], [8.47, 7.71, 7.86], [6.53, 0.35, 10.23], [2.74, 1.97, 2.84], [5.99, 2.74, 1.87], [1.59, 0.98, 6.05], [3.31, 7.85, 2.16], [3.01, 8.81, 6.77], [8.03, 7.44, 0.55], [3.49, 2.5, 0.16], [0.09, 8.66, 5.88], [10.23, 0.19, 3.96], [0.84, 9.64, 8.36], [8.27, 4.74, 1.33], [8.96, 0.42, 7.16], [6.43, 2.58, 6.78], [5.55, 3.09, 9.32], [0.75, 2.54, 8.15], [8.36, 2.69, 8.97], [6.68, 5.89, 5.59], [7.58, 4.91, 7.71], [0.86, 1.27, 0.33], [10.38, 4.09, 3.16], [9.55, 5.86, 5.73], [2.69, 5.26, 2.81], [2.54, 9.64, 3.79], [8.69, 2.0, 2.24]], "Zn": [[8.1, 0.82, 8.95], [7.54, 9.26, 0.11], [10.14, 10.6, 0.81], [7.16, 1.37, 1.18], [6.86, 6.78, 7.45], [3.56, 3.36, 9.01], [4.84, 1.78, 3.01], [2.45, 5.5, 6.76], [3.36, 0.06, 6.95], [0.78, 5.48, 2.39], [2.9, 9.45, 9.75], [5.98, 4.67, 4.08], [0.7, 9.28, 3.42], [4.17, 6.14, 1.9], [5.17, 3.74, 0.54], [1.1, 0.82, 9.07], [10.48, 4.18, 5.03], [1.38, 5.93, 9.44], [5.86, 10.25, 4.63], [9.36, 5.66, 0.09], [8.05, 1.73, 5.99], [9.45, 9.28, 8.14], [4.81, 1.15, 9.89], [2.54, 0.8, 4.39], [2.63, 7.06, 3.93], [2.82, 3.74, 3.89], [9.03, 8.18, 2.08], [6.75, 7.36, 4.3], [1.63, 7.81, 0.98], [4.22, 6.5, 9.35], [6.85, 6.07, 1.25], [10.38, 0.08, 5.88], [9.75, 6.35, 7.7]]}}, "density": {"method": "The volume that VASP's r²SCAN+rVV10 gave after the learned potential's quench.", "known_error": "It was 4% from the measured density (root mean square) in 45 oxide glasses and dense films.", "g_per_cm3": 4.58}, "thermal_conductivity": {"method": "Calculated by the harmonic theory of Allen and Feldman, in r²SCAN+rVV10 without spin, by our plane-wave PAW DFT code. That relaxed the cell's atoms again at its volume, to 0.003 eV/Å, and found its force constants by perturbation theory, at 500 eV and Γ. They were interpolated to 4×4×4 wavevectors, with the long-ranged forces of the Born charges. A mode's diffusivity sums its couplings to the others by the heat flux, and we gave that sum's delta function a Gaussian's standard deviation of 1.1 meV, which is four spacings of the lower half of the modes. The modes have Bose–Einstein statistics, and the structure is frozen at every temperature. Anharmonicity, the long free paths of sound waves, any electrons' heat and a film's interfaces are left out.", "known_error": "It usually reads low, and it failed its check on films. For about 55 bulk oxide glasses at room temperature, it gave a median 0.8 of the measured value, and 0.65 to 1.1 for eight in ten. About a quarter of those were measured as diffusivities, which we multiplied by our own heat capacities. For 19 oxide and nitride films the median was 0.8 too, but that range was 0.5 to 1.6, and it predicted the changes between one laboratory's films no better than assuming none. In–Zn and In–Ga–Zn oxides read 0.45 to 0.75, and no oxide of Hf or Zr could be checked. Other temperatures are nearly unchecked, and the cold values can be much lower still, as Si₃N₄'s was at 100 K.", "at_300_k_w_per_m_k": 0.661, "along_x_y_and_z_at_300_k_w_per_m_k": [0.69, 0.641, 0.651], "by_temperature_w_per_m_k": {"100 K": 0.385, "150 K": 0.494, "200 K": 0.569, "250 K": 0.623, "300 K": 0.661, "400 K": 0.71, "500 K": 0.737, "600 K": 0.754}}, "dielectric_response": {"method": "Perturbation theory in r²SCAN+rVV10 by our DFT code, on a shifted 2×2×2 mesh, with the ions' part from the harmonic modes at Γ. One soft mode can dominate that part in a cell.", "known_error": "These weren't themselves checked against measurements. In 356 oxide cells both constants were a median 2% above those of a method in VASP, whose static constant erred by about 25% against measured oxides. That one was 1.6 to 1.8 times too high for five of nine films with much La or Zr, and only 0.4 to 0.6 of the four highest measured constants, those of Nb₂O₅, SrTa₂O₆, LaLuO₃ and a bismuth borate.", "electronic_dielectric_constant": 3.47, "static_dielectric_constant": 10.2, "mean_born_charges_e": {"Al": 2.64, "O": -1.93, "Zn": 2.02}}, "run_times": ["r²SCAN+rVV10 relaxation, perturbation theory with a field and Allen–Feldman sums in our DFT code (96 atoms): 513 s on 16 vCPUs (AMD EPYC)."]}